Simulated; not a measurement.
{"formula": "Sb2S3", "space_group": "Pnma", "property": "a dopant's or impurity's charge states, levels and formation energy", "of": {"defect": "Ti on Sb's site", "site": ["Sb", "4c", 0.3524, 0.25, 0.9652]}, "series": ["Guests on Sb's site in Sb2S3 (Pnma)", "Ti on Sb's site in different crystals"], "results": {"r²SCAN+rVV10": {"method": {"name": "r²SCAN+rVV10 supercell at one k-point, searched from several starting structures in PBEsol, corrected for its size, and set against HSE06's band edges, with the energies of the states that are stable or nearly so from a larger supercell of 120 atoms at four k-points", "program": "VASP 6.6.1 for the supercells and the alignment of the band edges, and our DFT code for the host's permittivities, gap in HSE06 and competing phases, with our own scripts for the search, the relaxations and the size correction", "known_error": "As it's run here, against 45 measured levels of 3d metals on a site (19 in Si or Ge), this method was 0.21 eV off on average, or 17% of the gap (101% at worst), and mostly too high, where guessing mid-gap is 24% off. Any that it didn't find in the gap (8) count as at its edge. That missed our pass mark, since it often mistook the change from one guest to another. As it's run here, 30 levels of 3d metals were 0.19 eV from measured ones on average, or 22% of their mean depth, and mostly too high. Any that it didn't find in the gap (1) count as at its edge. The tests of the method as it's run here weren't blind: the calculation, and our rules for which values count, were refined after results on those cases had been seen, though nothing was fitted to them. With earlier builds and no larger supercell, a blind test passed our mark on 28 levels of Ti to Cu, nearly all in tetrahedral semiconductors, whose depths were 0.18 eV from measured ones on average (21% of the mean depth), though both in gaps of over 3.5 eV were 0.8 eV too high. Formation energies were checked only for 8 interstitial 3d metals in Si, and were 0.43 eV (16%) from measured ones on average, and mostly too low.", "formation_energies": "They are VASP's, all lowered by 0.06 eV, which is our DFT code's difference from it on single points at a charge of +1, each with its own elements. That is because VASP's PAW files here are lighter."}, "values": {"host_band_gap_in_HSE06_eV": 1.83, "stable_charges": [1, -2, -5], "further_charges_may_be_stable": true, "transition_levels": [{"charges": "+1/-2", "above_valence_band_eV": 1.41, "below_conduction_band_eV": 0.42}, {"charges": "-2/-5", "above_valence_band_eV": 1.55, "below_conduction_band_eV": 0.28}], "formation_energy_with_fermi_level_at_valence_band_top_eV": {"+1": -0.27, "0": 1.15, "-1": 2.6, "-2": 3.96, "-3": 5.62, "-4": 7.08, "-5": 8.62}, "growth_for_these_energies": {"favours_the_defect": "most", "chemical_potentials_from_elements_at_0_K_eV": {"Ti": -3.5, "Sb": 0.0}, "in_equilibrium_with": ["elemental Sb", "solid TiS₂ from the Materials Project"]}, "unpaired_electrons": {"+1": 0, "-2": 1, "-5": 0}}, "bader_charges": {"method": "Bader's partition of r²SCAN+rVV10's density in our DFT code, on VASP's structures and spins, in units of e. They are usually much smaller than formal charges.", "by_the_cell's_charge": {"+1": {"guest": 1.81, "atom_that_it_replaces": 1.29, "nearest_neighbours": [{"element": "S", "count": 5, "mean_charge": -0.88, "in_the_perfect_crystal": -0.86}]}, "−2": {"guest": 1.7, "atom_that_it_replaces": 1.29, "nearest_neighbours": [{"element": "S", "count": 6, "mean_charge": -0.95, "in_the_perfect_crystal": -0.86}]}, "−5": {"guest": 1.76, "atom_that_it_replaces": 1.29, "nearest_neighbours": [{"element": "S", "count": 5, "mean_charge": -0.96, "in_the_perfect_crystal": -0.86}]}}}, "second_code": {"method": "Our DFT code repeated the stable states in r²SCAN+rVV10 as single points on VASP's structures and spins, with its own PAW files and its own energies of the elements. It then searched each for a lower electronic state, with the spin free and the atoms held. The structures, the band edges, any change in a larger supercell and any hydrogen-like estimate are taken from the first calculation, so those aren't checked.", "levels_above_valence_band": {"(+1/−2)": {"VASP_eV": 1.41, "dft_eV": 1.41, "difference_as_percent_of_the_gap": 0.2}, "(−2/−5)": {"VASP_eV": 1.55, "dft_eV": 1.56, "difference_as_percent_of_the_gap": 0.6}}, "formation_energy_from_the_elements_in_mid_gap": {"VASP_eV": -2.8, "dft_eV": -2.85, "difference_as_percent": -2.1}, "search_by_charge": {"+1": "It found no state more than 0.05 eV lower.", "−2": "It found no state more than 0.05 eV lower.", "−5": "It found no state more than 0.05 eV lower."}}}, "HSE06": {"method": {"name": "HSE06 supercell at one k-point, with the atoms relaxed from where r²SCAN+rVV10 left them after a search in PBEsol, and corrected for its size, with r²SCAN+rVV10's changes of energy in a larger supercell of 120 atoms at four k-points", "program": "Our DFT code, after the semilocal runs in VASP 6.6.1, with our own scripts for the search, the relaxations and the size correction", "known_error": "As it's run here, against 45 measured levels of 3d metals on a site (19 in Si or Ge), this method was 0.18 eV off on average, or 16% of the gap (101% at worst), where guessing mid-gap is 24% off. Any that it didn't find in the gap (7) count as at its edge. That missed our pass mark, since it often mistook the change from one guest to another. As it's run here, 30 levels of 3d metals were 0.18 eV from measured ones on average, or 21% of their mean depth. Any that it didn't find in the gap (5) count as at its edge. The tests of the method as it's run here weren't blind: the calculation, and our rules for which values count, were refined after results on those cases had been seen, though nothing was fitted to them."}, "values": {"host_band_gap_eV": 1.84, "stable_charges": [1, 0, -2, -4, -5], "further_charges_may_be_stable": true, "transition_levels": [{"charges": "+1/0", "above_valence_band_eV": 1.11, "below_conduction_band_eV": 0.73}, {"charges": "0/-2", "above_valence_band_eV": 1.45, "below_conduction_band_eV": 0.39}, {"charges": "-2/-4", "above_valence_band_eV": 1.58, "below_conduction_band_eV": 0.26}, {"charges": "-4/-5", "above_valence_band_eV": 1.78, "below_conduction_band_eV": 0.05}]}}, "DD-RSH-CAM": {"method": {"name": "DD-RSH-CAM supercell at one k-point, with the atoms relaxed from where r²SCAN+rVV10 left them after a search in PBEsol, and corrected for its size, with r²SCAN+rVV10's changes of energy in a larger supercell of 120 atoms at four k-points", "program": "Our DFT code, after the semilocal runs in VASP 6.6.1, with our own scripts for the search, the relaxations and the size correction", "known_error": "As it's run here, against 42 measured levels of 3d metals on a site (19 in Si or Ge), this method was 0.23 eV off on average, or 19% of the gap (89% at worst), where guessing mid-gap is 24% off. Any that it didn't find in the gap (7) count as at its edge. That missed our pass mark, since it often mistook the change from one guest to another. It gave no value for 3 more. As it's run here, 27 levels of 3d metals were 0.44 eV from measured ones on average, or 51% of their mean depth. We count that as a miss. Any that it didn't find in the gap (7) count as at its edge. It gave no value for 3 more, which may be the harder ones. The tests of the method as it's run here weren't blind: the calculation, and our rules for which values count, were refined after results on those cases had been seen, though nothing was fitted to them."}, "values": {"host_band_gap_eV": 1.81, "stable_charges": [1, 0, -2, -4], "transition_levels": [{"charges": "+1/0", "above_valence_band_eV": 0.89, "below_conduction_band_eV": 0.92}, {"charges": "0/-2", "above_valence_band_eV": 1.42, "below_conduction_band_eV": 0.39}, {"charges": "-2/-4", "above_valence_band_eV": 1.58, "below_conduction_band_eV": 0.23}], "capture_of_a_carrier": {"check_of_the_relaxation_energy": {"method": "r²SCAN+rVV10 in VASP, on its own structures, corrected for each cell's size", "in_120_atoms_with_four_k_points_eV": 0.26}, "charge_before": 1, "captures": "electron", "zero_phonon_line_eV": 0.92, "relaxation_energy_eV": 0.49, "mean_phonon_energy_meV": 36, "huang_rhys_factor": 13.6, "classical_barrier_to_nonradiative_capture_eV": 0.1, "emission_peak_if_radiative_eV": 0.43, "emission_width_at_300_K_eV": 0.4}, "further_charges_may_be_stable": true}}}, "formation_energy_from_the_elements_in_mid_gap": {"about": "The guest comes from its element at 0 K, and any atom that it replaces returns to its own, so no compound limits their chemical potentials. The Fermi level is in the middle of HSE06's gap, and each method has its own lowest charge there. The elements have r²SCAN's structures and magnetic orders in each method, but for weak moments and moves worth under 0.05 eV, and any change that r²SCAN found in a larger supercell is added in each. Unless it's noted otherwise, the r²SCAN and rev-vdW-DF2 values are VASP's, shifted by our DFT code's difference from it on single points in r²SCAN. The HSE06 value comes from the same code and supercells as its levels, with no dispersion forces. The rev-vdW-DF2 value comes from single points in VASP on r²SCAN's structures and spins, at each charge within 0.5 eV of the lowest in r²SCAN. HSE06's and rev-vdW-DF2's formation energies haven't been checked against measurements. HSE06's value rests on elemental Ti, and a hybrid is poorly suited to a metal with partly filled d bands.", "r²SCAN+rVV10": {"program": "VASP, shifted towards our DFT code", "charge": 1, "energy_eV": -2.85}, "HSE06": {"program": "our DFT code", "charge": 1, "energy_eV": -2.97, "by_charge_with_fermi_level_at_valence_band_top_eV": {"+1": -3.89, "0": -2.79, "−2": 0.12, "−4": 3.28, "−5": 5.06}}, "rev-vdW-DF2": {"program": "VASP, shifted towards our DFT code", "charge": 1, "energy_eV": -2.48}, "agreement": {"on_the_sign": "they agree", "spread_eV": 0.49, "spread_as_percent_of_the_mean_size": 18}}, "explaining_quantities": {"about": "These are for the first supercell, and the charges that came out stable, except those whose energy is only an estimate. Each functional relaxes from the last one's structure, and stops once it's predicted to gain under 8 meV more (16 in r²SCAN, after its first step), so distances may be a few hundredths of an Å off its own minimum, or still the last one's. One k-point can split bonds that should be equal, by as much as 6% for a soft centre in a narrow gap, and so a splitting of that size doesn't show a real distortion. A guest's move off its site may be false too. Orbitals are Kohn–Sham ones at the supercell's one k-point, which misses the band edges, and count from that functional's own valence-band top with no correction for the cell's charge, so they aren't transition levels. The nearest atoms needn't all be bonded.", "host_band_edges_on_r²SCAN+rVV10's_structure_with_the_mean_potentials_aligned": {"r²SCAN+rVV10": {"valence_band_top_eV": 0.0, "conduction_band_bottom_eV": 1.45}, "HSE06": {"valence_band_top_eV": -0.23, "conduction_band_bottom_eV": 1.6}}, "host_static_permittivity_in_r²SCAN_principal_values": [11.1, 76.5, 126.2], "r²SCAN+rVV10": {"moments_and_shares": "within VASP's atomic spheres", "nearest_atoms_of_the_replaced_atom_Å": {"S": [2.47, 2.68, 2.68, 2.84, 2.84]}, "by_charge": {"+1": {"nearest_atoms_Å": {"S": [2.2, 2.44, 2.44, 2.49, 2.5]}, "guest_off_its_site_Å": 0.6, "the_cell's_moment_μB": 0, "highest_filled_orbital": {"eV": -0.12, "percent_on_the_guest": 0}, "lowest_empty_orbital": {"eV": 1.37, "percent_on_the_guest": 74}}, "-2": {"nearest_atoms_Å": {"S": [2.39, 2.45, 2.52, 2.54, 2.54, 2.56]}, "guest_off_its_site_Å": 0.27, "largest_move_of_a_host_atom_Å": 1.3, "the_cell's_moment_μB": 1, "moment_on_the_guest_μB": 0.8, "highest_filled_orbital": {"eV": 0.99, "percent_on_the_guest": 81}, "lowest_empty_orbital": {"eV": 1.59, "percent_on_the_guest": 51}}, "-5": {"nearest_atoms_Å": {"S": [2.22, 2.36, 2.38, 2.44, 2.52]}, "guest_off_its_site_Å": 0.66, "largest_move_of_a_host_atom_Å": 1.35, "the_cell's_moment_μB": 0, "highest_filled_orbital": {"eV": 0.47, "percent_on_the_guest": 1}, "lowest_empty_orbital": {"eV": 1.62, "percent_on_the_guest": 68}}}}, "HSE06": {"moments_and_shares": "Hirshfeld's and Voronoi's, in our DFT code", "nearest_atoms_of_the_replaced_atom_Å": {"S": [2.44, 2.67, 2.67, 2.82, 2.83]}, "by_charge": {"+1": {"nearest_atoms_Å": {"S": [2.17, 2.43, 2.43, 2.47, 2.48]}, "guest_off_its_site_Å": 0.62, "the_cell's_moment_μB": 0, "highest_filled_orbital": {"eV": -0.18, "percent_on_the_guest": 0}, "lowest_empty_orbital": {"eV": 1.9, "percent_on_the_guest": 40}}, "0": {"nearest_atoms_Å": {"S": [2.34, 2.5, 2.5, 2.52, 2.53]}, "guest_off_its_site_Å": 0.35, "the_cell's_moment_μB": 1, "moment_on_the_guest_μB": 0.91, "highest_filled_orbital": {"eV": 0.2, "percent_on_the_guest": 46}, "lowest_empty_orbital": {"eV": 2.14, "percent_on_the_guest": 8}}, "-2": {"nearest_atoms_Å": {"S": [2.39, 2.44, 2.56, 2.58, 2.59, 2.59]}, "guest_off_its_site_Å": 0.17, "largest_move_of_a_host_atom_Å": 1.28, "the_cell's_moment_μB": 1, "moment_on_the_guest_μB": 0.91, "highest_filled_orbital": {"eV": 0.46, "percent_on_the_guest": 3}, "lowest_empty_orbital": {"eV": 2.12, "percent_on_the_guest": 3}}, "-4": {"nearest_atoms_Å": {"S": [2.41, 2.47, 2.49, 2.49, 2.5, 2.6]}, "guest_off_its_site_Å": 0.37, "largest_move_of_a_host_atom_Å": 1.34, "the_cell's_moment_μB": 1, "moment_on_the_guest_μB": 0.88, "highest_filled_orbital": {"eV": 0.58, "percent_on_the_guest": 1}, "lowest_empty_orbital": {"eV": 2.16, "percent_on_the_guest": 5}}, "-5": {"nearest_atoms_Å": {"S": [2.18, 2.32, 2.38, 2.44, 2.49]}, "guest_off_its_site_Å": 0.68, "largest_move_of_a_host_atom_Å": 1.37, "the_cell's_moment_μB": 0, "highest_filled_orbital": {"eV": 0.45, "percent_on_the_guest": 0}, "lowest_empty_orbital": {"eV": 2.17, "percent_on_the_guest": 12}}}}, "DD-RSH-CAM": {"moments_and_shares": "Hirshfeld's and Voronoi's, in our DFT code", "nearest_atoms_of_the_replaced_atom_Å": {"S": [2.44, 2.67, 2.67, 2.82, 2.83]}, "by_charge": {"+1": {"nearest_atoms_Å": {"S": [2.17, 2.42, 2.42, 2.46, 2.47]}, "guest_off_its_site_Å": 0.62, "the_cell's_moment_μB": 0, "highest_filled_orbital": {"eV": -0.19, "percent_on_the_guest": 0}, "lowest_empty_orbital": {"eV": 1.96, "percent_on_the_guest": 21}}, "0": {"nearest_atoms_Å": {"S": [2.36, 2.49, 2.5, 2.52, 2.54]}, "largest_move_of_a_host_atom_Å": 0.28, "the_cell's_moment_μB": 1, "moment_on_the_guest_μB": 0.93, "highest_filled_orbital": {"eV": -0.11, "percent_on_the_guest": 16}, "lowest_empty_orbital": {"eV": 2.13, "percent_on_the_guest": 4}}, "-2": {"nearest_atoms_Å": {"S": [2.4, 2.44, 2.57, 2.58, 2.58, 2.59]}, "guest_off_its_site_Å": 0.2, "largest_move_of_a_host_atom_Å": 1.28, "the_cell's_moment_μB": 1, "moment_on_the_guest_μB": 0.93, "highest_filled_orbital": {"eV": 0.45, "percent_on_the_guest": 1}, "lowest_empty_orbital": {"eV": 2.1, "percent_on_the_guest": 2}}, "-4": {"nearest_atoms_Å": {"S": [2.43, 2.47, 2.49, 2.49, 2.51, 2.59]}, "guest_off_its_site_Å": 0.38, "largest_move_of_a_host_atom_Å": 1.33, "the_cell's_moment_μB": 1, "moment_on_the_guest_μB": 0.9, "highest_filled_orbital": {"eV": 0.59, "percent_on_the_guest": 1}, "lowest_empty_orbital": {"eV": 2.15, "percent_on_the_guest": 2}}}}}, "structure": {"host": {"relaxed_in": "r²SCAN+rVV10", "relaxed_by": "our DFT code", "cell": {"a": 11.467, "b": 3.841, "c": 11.223}, "sites": [["Sb", "4c", 0.029, 0.25, 0.1735], ["Sb", "4c", 0.3524, 0.25, 0.9652], ["S", "4c", 0.0497, 0.25, 0.6223], ["S", "4c", 0.2047, 0.25, 0.3092], ["S", "4c", 0.3759, 0.25, 0.561]], "starting_structure": "a calculated one from the Materials Project"}, "defect_in_r²SCAN+rVV10": {"supercell_vectors_Å": [[0.0, 0.0, -11.223], [0.0, -11.467, 0.0], [-11.522, 0.0, 0.0]], "the_16_nearest_atoms_from_the_guest_by_charge_Å": {"+1": [["S", 0.0, 1.96, -1.0], ["S", 1.7, -1.07, -1.38], ["S", -1.71, -1.07, -1.37], ["S", -1.7, 0.49, 1.75], ["S", 1.71, 0.49, 1.75], ["Sb", -1.93, 2.88, 1.04], ["Sb", 1.95, 2.88, 1.02], ["Sb", 1.9, 0.83, -3.1], ["Sb", -1.92, 0.83, -3.1], ["Sb", 3.79, -0.55, 0.24], ["Sb", -3.79, -0.55, 0.23], ["S", 1.89, -3.13, 1.29], ["S", -1.95, -3.14, 1.29], ["S", 3.85, 1.73, -0.76], ["S", -3.86, 1.72, -0.76], ["S", -0.01, -0.29, -4.35]], "-2": [["S", 0.81, -2.18, 0.55], ["S", -0.09, 2.23, -1.01], ["S", 1.75, -0.64, -1.69], ["S", 1.68, 0.92, 1.66], ["S", -1.87, -0.77, -1.54], ["S", -1.8, 0.83, 1.62], ["Sb", 3.68, -0.21, 0.04], ["Sb", -3.77, -0.24, 0.15], ["Sb", 1.81, 3.23, 0.78], ["Sb", -1.95, 3.19, 0.7], ["S", -2.49, -2.76, 1.14], ["Sb", -2.0, 1.24, -3.09], ["Sb", 1.83, 1.34, -3.2], ["S", 3.78, 2.09, -0.9], ["Sb", 0.31, -3.75, 2.34], ["S", -0.1, 0.2, -4.43]], "-5": [["S", 0.05, 1.95, -1.07], ["S", -1.5, -1.21, -1.35], ["S", -1.61, 0.36, 1.72], ["S", 1.68, 0.38, 1.73], ["S", 1.86, -1.06, -1.33], ["Sb", -3.45, -0.56, 0.34], ["Sb", -1.84, 0.96, -3.11], ["Sb", 2.02, 2.98, 1.19], ["Sb", 2.04, 1.0, -3.05], ["Sb", 3.8, -0.7, 0.27], ["S", 2.18, -3.17, 1.14], ["S", -2.01, -3.37, 1.37], ["S", -3.81, 1.56, -0.93], ["S", 0.17, -0.29, -4.25], ["Sb", -1.68, 3.65, 1.58], ["S", 4.03, 1.7, -0.59]]}}}, "notes": {"on all the methods": ["Charges from +1 to −5 were calculated, in a supercell of 60 atoms whose images lie 11.2 Å apart. There, at one mean-value k-point, away from Γ, VASP relaxed 125 defect structures with PBEsol, and then, with r²SCAN+rVV10, the best at each charge that the defect held. A relaxation stops, often at its first step in the second functional, once it is predicted to gain under 4 meV more in the first or 8 meV in the second (16 after its first step), and that gain is counted. One that runs out of steps may have up to 50 meV left. The size correction (after Kumagai and Oba) uses a static permittivity of 11 to 126 by axis. Of the structures in PBEsol, 56 began from random distortions on the reported site, at charges of +1, 0, −1, −2, −4 and −5, and three of these came to no usable end. Where PBEsol left other forms near the best there, the lowest few were relaxed in r²SCAN+rVV10 too. Last, ten in PBEsol began from the best structure of a nearby charge. That stage, with its finds carried to nearby charges, lowered the first supercell's own state by 0.10 eV at 0. Since the first supercell's size can decide between close structures, five more of them, at charges of −2, −4 and −5, were relaxed in r²SCAN+rVV10 in a larger one too. So was one that came of relaxing a winner's structure at a nearby charge in the first supercell, at a charge of −3. For the charge −3 such a structure lies 0.17 eV (10% of HSE06's gap) below the earlier choice there, and 0.30 eV below it in the first supercell. It began from a structure that had won at −4, and takes the earlier one's place in both cells. For the charge −4 such a structure lies 0.30 eV (16% of HSE06's gap) below the earlier choice there, and 0.11 eV above it in the first supercell. It takes that one's place in both cells. A structure that was replaced didn't go on to the hybrids, in which it could be the lower. Each of two sites of Sb had its own search through the charges. The numbers here are for the site Sb2, on which the defect costs least in r²SCAN+rVV10, to within 0.05 eV, at a charge of −5.", "The levels on the other site are only for information, and are from r²SCAN+rVV10's energies in the first supercell, counted from HSE06's valence-band top. On Sb1 it costs 0.23 eV more in mid-gap, and has (+1/0) at 1.40 eV; (0/−1) at 1.57 eV.", "Only the nearest neighbours are listed, so longer bonds may be left out.", "An element's sites are numbered in the order in which the structure lists them.", "Every value leaves out spin–orbit coupling, which in r²SCAN+rVV10 narrows the host's gap by 0.06 eV (4%).", "The host was relaxed with its symmetry kept. On a coarser k-mesh that both codes took, VASP's gap with the supercell's PAW files differs from our DFT code's in HSE06 by −0.042 eV (−2.3%), and in DD-RSH-CAM by −0.082 eV (−4.5%). The conduction-band bottom is set by our DFT code's gap, so depths below it from VASP's cells would change by as much against VASP's own.", "DD-RSH-CAM's share of exact exchange comes from the electronic permittivity in r²SCAN, and wasn't made self-consistent. Fitted to the screening in the random-phase approximation on r²SCAN's bands, its inverse range is 1.24 Å⁻¹.", "The search can still miss a lower structure. In 91 settled defects of a random sample, twelve further random starting structures at each charge that they held lowered the least energy at some Fermi level by over 0.1 eV in 11, in r²SCAN's first supercell. The median of those falls was 0.4 eV (17% of the gap), and the largest 1.9 eV. Counting unstable charges too, 27 of 424 states fell by over 0.1 eV. This record's values include no such further random structures.", "At a charge of 0, the stage with random starts replaced the search's earlier state, for a gain of under 0.5 eV. That earlier state didn't go on to any larger supercell or hybrid, where it could be the lower. ", "To scale any error here, 0.1 eV is 5.5% of this crystal's gap in HSE06. The tests and other runs of ours that the methods' notes cite mostly used earlier builds of the programs."], "on r²SCAN+rVV10": ["Aligned by the mean electrostatic potential, HSE06's valence-band top lies 0.23 eV below r²SCAN+rVV10's, and its conduction-band bottom 0.15 eV above r²SCAN+rVV10's, whose gap is 1.45 eV with the supercell's settings. Unless it is said below, a deep level stays put while those edges move, so its depth changes by that edge's shift.", "With r²SCAN+rVV10, VASP also relaxed the states that are stable or nearly so in a larger supercell, of 120 atoms whose images lie 16.0 Å apart, and corrected them likewise. That changed their energies by −0.03 eV at +1, −0.02 eV at 0, +0.01 eV at 0 with the electron trapped, +0.12 eV at −1, +0.21 eV at −2, +0.29 eV at −3, +0.45 eV at −4 and +1.12 eV at −5. In that cell they and the perfect crystal were last relaxed with four k-points in place of one, which by itself changed their energies by up to 0.02 eV, except that a state with a trapped or a widely spread carrier kept one, and takes that change from a state without it. The results include those changes, while the structures and the relaxation that follows a capture are the first cell's. Any other charge takes the change of the nearest one that was repeated without a trapped carrier, or of that one's earlier structure where the larger cell chose another. Counting from the valence-band top, and with the structures that the larger cell chose, the first cell alone gave (+1/−5) at 1.29 eV. A still larger cell might move (−2/−5) by up to as much again, either way.", "The level (+1/−2) takes more than one electron at once, but there the charge 0 lies 0.00 eV higher and −1 lies 0.04 eV higher, so near that a negative U isn't shown. The level (−2/−5) takes more than one electron at once, but there the charge −3 lies 0.10 eV higher and −4 lies 0.01 eV higher, so near that a negative U isn't shown.", "At a charge of +1, it has 5 S at 2.20 to 2.50 Å, where Sb had 5 S at 2.47 to 2.84 Å, and lies 0.6 Å off the site. At a charge of −2, with one unpaired electron and 80% of the atoms' spin on one Ti, it has 6 S at 2.39 to 2.56 Å, where Sb had 5 S at 2.47 to 2.84 Å, and lies 0.3 Å off the site, and one S atom has moved 1.3 Å towards the defect's site. At a charge of −5, it has 5 S at 2.22 to 2.52 Å, where Sb had 5 S at 2.47 to 2.84 Å, and lies 0.7 Å off the site, and 2 Sb atoms have moved 1.1 to 1.3 Å off their sites.", "At a charge of −3 it or the atoms near it can rearrange, but the best such structure that was found misses being stable by 0.10 eV where it comes nearest: it has 6 S at 2.35 to 2.54 Å, where Sb had 5 S at 2.47 to 2.84 Å, and lies 0.4 Å off the site, and one S atom has moved 1.4 Å towards the defect's site.", "Of that relaxation, 0.12 eV is the correction for the cell's size, mostly for the ions' polarisation beyond it. The motion and its forces are only those within the cell. By the forces that set off that motion, the phonons' mean energy is 28 meV, and so the Huang–Rhys factor is 8.6. That makes the band 0.20 eV wide at half its height in the cold, and 0.28 eV at 300 K. The two states' parabolas cross 1.3 eV up, which is the classical barrier to capture without light. Any error in HSE06's gap passes into these energies. That isn't among the levels above, since the state at a charge of −1 misses being stable by 0.04 eV where it comes nearest. In that state, it has 6 S at 2.36 to 2.55 Å, where Sb had 5 S at 2.47 to 2.84 Å, and lies 0.3 Å off the site, and one S atom has moved 1.3 Å towards the defect's site. Stiff modes rule the phonons' mean energy, so the Huang–Rhys factor is a lower bound. This isn't the light of a transition within Ti's own d or f shells, which wasn't calculated. In our tests of an earlier version of this method in GaN, emission peaks were 0.15 to 0.9 eV too low, or 4 to 26% of its gap.", "At a charge of −2, −4 and −5 at least one starting structure didn't settle, or moved atoms too far out for this cell, and is left out. Where Ti has a partly filled d or f shell, its levels are less sure, since r²SCAN misplaces such a shell. That near the conduction-band bottom, and at so high a charge, (−2/−5) may not lie in the gap at all, given the error of the correction for the cell's size. At a charge of −5 the correction for the cell's size is 0.0 eV. It takes the charge as a point, and hasn't been tested here at so high a charge, so what rests on that state is less sure than usual. The search stops at a charge of −5, though the defect may have room for more electrons. So a level may be missing, and the formation energy too high where the Fermi level is high.", "With the Fermi level less than 0.27 eV above the valence-band top, or less than 0.10 eV below the conduction-band bottom, its energy is below zero, so it would form until it had pushed the Fermi level back.", "The chemical potentials rest on energies at 0 K in r²SCAN+rVV10, by our DFT code, of the elements, the host and any competing phases, each relaxed within its symmetry and searched for lower magnetic states in small cells. Those phases were picked from lists of known and predicted crystals by earlier calculations and learned potentials' estimates, so one may have been missed. Unmeasured cells that seem to be only the host with a little of the guest weren't counted."], "on HSE06": ["Our DFT code then relaxed the perfect cell and nine of the defect's structures in HSE06, on the same lattice but without dispersion forces. The perfect cell's atoms moved by up to 0.03 Å, which gained 0.14 eV, and the defect's structures were given the same moves beforehand. The valence-band top and the gap of 1.84 eV are HSE06's by our DFT code for the crystal's own cell, whose atoms were relaxed likewise, but on a k-mesh and with its symmetry kept. That widened the gap by 0.01 eV.", "At each structure's end our DFT code searched for a lower electronic state, with the net spin free. The atoms were held in that search, so it can miss a state that is lower only once they have moved. For the states that count it found none more than 0.03 eV lower.", "With r²SCAN+rVV10, VASP also relaxed the states that are stable or nearly so in a larger supercell, of 120 atoms whose images lie 16.0 Å apart, and corrected them likewise. That changed their energies by −0.03 eV at +1, −0.02 eV at 0, +0.12 eV at −1, +0.21 eV at −2, +0.29 eV at −3, +0.45 eV at −4 and +1.12 eV at −5. In that cell they and the perfect crystal were last relaxed with four k-points in place of one, which by itself changed their energies by up to 0.02 eV, except that a state with a trapped or a widely spread carrier kept one, and takes that change from a state without it. HSE06 wasn't run in that cell, and its energies at those charges are given the same changes. A still larger cell might move a level by up to as much again, either way. Any other charge takes the change of the nearest one that was repeated without a trapped carrier, or of that one's earlier structure where the larger cell chose another. Where its own electron is spread and not trapped, that state takes the change of the one without it.", "As the Fermi level rises through the gap, the defect's charge goes from +1 to 0, then −2, then −4, then −5. (+1/0) lies 1.11 eV above the valence-band top and 0.73 eV below the conduction-band bottom. (0/−2) lies 1.45 eV above the valence-band top and 0.39 eV below the conduction-band bottom. It takes more than one electron at once (negative U), and there the charge −1 lies 0.44 eV higher. (−2/−4) lies 1.58 eV above the valence-band top and 0.26 eV below the conduction-band bottom. It takes more than one electron at once (negative U), and there the charge −3 lies 0.45 eV higher. (−4/−5) lies 1.78 eV above the valence-band top and 0.05 eV below the conduction-band bottom.", "Counting from the valence-band top, the study from r²SCAN+rVV10's energies, in HSE06's gap of 1.83 eV on r²SCAN's structure, has (+1/−2) at 1.41 eV; (−2/−5) at 1.55 eV.", "At a charge of +1, it has 5 S at 2.17 to 2.48 Å, where Sb had 5 S at 2.43 to 2.83 Å, and lies 0.6 Å off the site. At a charge of 0, with one unpaired electron and 87% of the atoms' spin on one Ti, it has 5 S at 2.34 to 2.53 Å, where Sb had 5 S at 2.43 to 2.83 Å, and lies 0.4 Å off the site. At a charge of −2, with one unpaired electron and 87% of the atoms' spin on one Ti, it has 6 S at 2.39 to 2.59 Å, where Sb had 5 S at 2.43 to 2.83 Å, and one S atom has moved 1.3 Å towards the defect's site. At a charge of −4, with one unpaired electron and 84% of the atoms' spin on one Ti, it has 6 S at 2.41 to 2.60 Å, where Sb had 5 S at 2.43 to 2.83 Å, and lies 0.4 Å off the site, and one S atom has moved 1.3 Å towards the defect's site. At a charge of −5, it has 5 S at 2.18 to 2.49 Å, where Sb had 5 S at 2.43 to 2.83 Å, and lies 0.7 Å off the site, and 3 Sb atoms have moved 1.1 to 1.4 Å off their sites.", "The defect's own relaxation in HSE06 gained 0.02 eV at +1, 0.02 eV at 0, 0.05 eV at −1, 0.09 eV at −2, 0.12 eV at −3, 0.11 eV at −4 and 0.17 eV at −5.", "The following capture's numbers are only for information, and aren't settled, since one of its two states isn't counted as stable. At a charge of −2 the defect can capture a hole from the valence-band top, which frees 1.01 eV. The atoms then move, by 3.9 amu^½ Å in mass-weighted distance, and give 0.36 eV to phonons, so the emission peaks at 0.65 eV. Of that relaxation, 0.13 eV is the correction for the cell's size, mostly for the ions' polarisation beyond it. The motion and its forces are only those within the cell. By the forces that set off that motion, the phonons' mean energy is 32 meV, and so the Huang–Rhys factor is 11. That makes the band 0.25 eV wide at half its height in the cold, and 0.34 eV at 300 K. The two states' parabolas cross 0.29 eV up, which is the classical barrier to capture without light. Any error in HSE06's gap passes into these energies. This capture is at the level (−1/−2), 1.01 eV above the valence-band top and 0.83 eV below the conduction-band bottom. That isn't among the levels above, since the state at a charge of −1 misses being stable by 0.44 eV where it comes nearest. In that state, it has 6 S at 2.33 to 2.53 Å, where Sb had 5 S at 2.43 to 2.83 Å, and lies 0.3 Å off the site, and one S atom has moved 1.4 Å towards the defect's site.", "At a charge of −2, −4 and −5 at least one starting structure didn't settle, or moved atoms too far out for this cell, and is left out. Where Ti has a partly filled d or f shell, its levels are less sure, since its starting structures and spins come from semilocal functionals, and a hybrid too can misplace such a shell. That near the conduction-band bottom, and at so high a charge, (−2/−4) and (−4/−5) may not lie in the gap at all, given the error of the correction for the cell's size. At a charge of −5 the correction for the cell's size is −0.8 eV. It takes the charge as a point, and hasn't been tested here at so high a charge, so what rests on that state is less sure than usual. The search stops at a charge of −5, though the defect may have room for more electrons. So a level may be missing where the Fermi level is high."], "on DD-RSH-CAM": ["Our DFT code then relaxed the perfect cell and nine of the defect's structures in DD-RSH-CAM, on the same lattice but without dispersion forces. The perfect cell's atoms moved by up to 0.03 Å, which gained 0.10 eV, and the defect's structures were given the same moves beforehand. The valence-band top and the gap of 1.81 eV are DD-RSH-CAM's by our DFT code for the crystal's own cell, whose atoms were relaxed likewise, but on a k-mesh and with its symmetry kept. That widened the gap by 0.01 eV. DD-RSH-CAM's share of exact exchange falls from 100% at short range to 9% at long range, which is the inverse of the crystal's electronic permittivity, and is half way between at 0.4 Å.", "At each structure's end our DFT code searched for a lower electronic state, with the net spin free. The atoms were held in that search, so it can miss a state that is lower only once they have moved. For the states that count it found none more than 0.03 eV lower.", "With r²SCAN+rVV10, VASP also relaxed the states that are stable or nearly so in a larger supercell, of 120 atoms whose images lie 16.0 Å apart, and corrected them likewise. That changed their energies by −0.03 eV at +1, −0.02 eV at 0, +0.12 eV at −1, +0.21 eV at −2, +0.29 eV at −3, +0.45 eV at −4 and +1.12 eV at −5. In that cell they and the perfect crystal were last relaxed with four k-points in place of one, which by itself changed their energies by up to 0.02 eV, except that a state with a trapped or a widely spread carrier kept one, and takes that change from a state without it. DD-RSH-CAM wasn't run in that cell, and its energies at those charges are given the same changes. A still larger cell might move a level by up to as much again, either way. Any other charge takes the change of the nearest one that was repeated without a trapped carrier, or of that one's earlier structure where the larger cell chose another. Where its own electron is spread and not trapped, that state takes the change of the one without it.", "As the Fermi level rises through the gap, the defect's charge goes from +1 to 0, then −2, then −4. (+1/0) lies 0.89 eV above the valence-band top and 0.92 eV below the conduction-band bottom. (0/−2) lies 1.42 eV above the valence-band top and 0.39 eV below the conduction-band bottom. It takes more than one electron at once (negative U), and there the charge −1 lies 0.59 eV higher. (−2/−4) lies 1.58 eV above the valence-band top and 0.23 eV below the conduction-band bottom. It takes more than one electron at once (negative U), and there the charge −3 lies 0.61 eV higher.", "Counting from the valence-band top, the study from r²SCAN+rVV10's energies, in HSE06's gap of 1.8 eV, has (+1/−2) at 1.41 eV; (−2/−5) at 1.55 eV. That puts (+1/−2) 0.42 eV and (−2/−5) 0.28 eV below HSE06's conduction-band bottom.", "At a charge of +1, it has 5 S at 2.17 to 2.47 Å, where Sb had 5 S at 2.44 to 2.83 Å, and lies 0.6 Å off the site. At a charge of 0, with one unpaired electron and 88% of the atoms' spin on one Ti, it has 5 S at 2.36 to 2.54 Å, where Sb had 5 S at 2.44 to 2.83 Å, and lies 0.4 Å off the site. At a charge of −2, with one unpaired electron and 88% of the atoms' spin on one Ti, it has 6 S at 2.40 to 2.59 Å, where Sb had 5 S at 2.44 to 2.83 Å, and one S atom has moved 1.3 Å towards the defect's site. At a charge of −4, with one unpaired electron and 86% of the atoms' spin on one Ti, it has 6 S at 2.43 to 2.59 Å, where Sb had 5 S at 2.44 to 2.83 Å, and lies 0.4 Å off the site, and one S atom has moved 1.3 Å towards the defect's site.", "At a charge of −5 it can rearrange, but the best such structure that was found misses being stable by 0.19 eV where it comes nearest: it has 5 S at 2.19 to 2.49 Å, where Sb had 5 S at 2.44 to 2.83 Å, and lies 0.7 Å off the site, and 3 Sb atoms have moved 1.1 to 1.4 Å off their sites.", "The defect's own relaxation in DD-RSH-CAM gained 0.01 eV at +1, 0.03 eV at 0, 0.04 eV at −1, 0.09 eV at −2, 0.09 eV at −3, 0.08 eV at −4 and 0.12 eV at −5.", "At a charge of +1 the defect can capture an electron from the conduction-band bottom, which frees 0.92 eV. The atoms then move, by 4.9 amu^½ Å in mass-weighted distance, and give 0.49 eV to phonons, so the emission peaks at 0.43 eV. Of that relaxation, 0.14 eV is the correction for the cell's size, mostly for the ions' polarisation beyond it. The motion and its forces are only those within the cell. By the forces that set off that motion, the phonons' mean energy is 36 meV, and so the Huang–Rhys factor is 14. That makes the band 0.31 eV wide at half its height in the cold, and 0.40 eV at 300 K. The two states' parabolas cross 0.10 eV up, which is the classical barrier to capture without light. Any error in DD-RSH-CAM's gap passes into these energies. Stiff modes rule the phonons' mean energy, so the Huang–Rhys factor is a lower bound. This isn't the light of a transition within Ti's own d or f shells, which wasn't calculated. This hybrid's light, as it's calculated here, wasn't checked against measurement.", "At a charge of −2, −4 and −5 at least one starting structure didn't settle, or moved atoms too far out for this cell, and is left out. Where Ti has a partly filled d or f shell, its levels are less sure, since its starting structures and spins come from semilocal functionals, and a hybrid too can misplace such a shell. That near the conduction-band bottom, and at so high a charge, (−2/−4) may not lie in the gap at all, given the error of the correction for the cell's size.", "The search was cut short on the side of more negative charges, so one that isn't counted may be stable near the conduction band."]}, "run_times": ["HSE06 single point, with a search for lower states, in our DFT code, 2 runs (60 atoms): 70 to 154 s each on 8 vCPUs (AMD EPYC).", "HSE06 relaxation, with a search for lower states, in our DFT code, 11 runs (60 atoms): 137 to 3,230 s each on 8 vCPUs (AMD EPYC, Intel Xeon).", "HSE06 band edges of the host in our DFT code, 2 runs (20 atoms): 23 to 29 s each on 16 vCPUs (AMD EPYC).", "HSE06 relaxation of the host's own cell in our DFT code (20 atoms): 162 s on 8 vCPUs (Intel Xeon).", "DD-RSH-CAM single point, with a search for lower states, in our DFT code, 2 runs (60 atoms): 320 to 661 s each on 8 vCPUs (Intel Xeon).", "DD-RSH-CAM relaxation, with a search for lower states, in our DFT code, 10 runs (60 atoms): 221 to 4,206 s each on 8 vCPUs (AMD EPYC, Intel Xeon).", "DD-RSH-CAM band edges of the host in our DFT code, 2 runs (20 atoms): 34 to 42 s each on 16 vCPUs (AMD EPYC).", "DD-RSH-CAM relaxation of the host's own cell in our DFT code (20 atoms): 129 s on 8 vCPUs (AMD EPYC).", "HSE06 single point of a reference in our DFT code, 2 runs (2 atoms): 21 to 79 s each on 8 vCPUs (AMD EPYC, Intel Xeon).", "r²SCAN+rVV10 single point, with a search for lower states, in our DFT code, 4 runs (60 atoms): 37 to 82 s each on 8 vCPUs (AMD EPYC).", "r²SCAN+rVV10 single point of a reference in our DFT code, 2 runs (2 atoms): 5 s each on 8 vCPUs (AMD EPYC, Intel Xeon)."]}